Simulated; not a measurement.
{"fragment": "C2H4", "formula": "C2H4", "face": "Al₃Ti(110)", "about": "Part of a network of reactions for the thermal atomic layer deposition of Al3Ti on itself. The slab was cut from the crystal at rev-vdW-DF2's lattice (a = 3.833, c = 8.610 Å), and is 8.1 Å thick, with its lowest 57% of atoms held and Al outermost. In rev-vdW-DF2 it had the lowest surface energy of 23 endings of 9 low-index faces that aren't polar, each in its smallest cell, at chemical potentials midway between those of the film's equilibria with its two neighbouring solids. In rev-vdW-DF2's tests of this slab with Cl, CO and an adatom, a finer k-mesh than the energies' moved an energy of adsorption by up to 0.03 eV (1.9%), a wider cell (where the site was the same) by 0.007 eV (0.5%), and more held layers by 0.07 eV (4.5%), where the percentages are of those energies' mean size.", "method": "Plane-wave PAW DFT. rev-vdW-DF2 made the structures and vibrations, from starts that learned potentials proposed, and r²SCAN+rVV10, optB88-vdW and RPBE are single points on those structures. optB88-vdW is close kin to rev-vdW-DF2, so their agreement shows little, and RPBE has no dispersion, so it binds large fragments too weakly. A star marks what is adsorbed. Each fragment is alone in its cell on a clean face, where a film that grows is crowded and rough. Energies are electronic, with no zero-point energy unless they say so. The slab is Al66Ti18, with its lowest 48 atoms held, in a cell of 1.40 nm² by 25 Å, with a dipole correction. Its k-mesh is 2×2 shifted for structures and 3×3 shifted for energies, which are extrapolated from a Gaussian smearing of 0.2 eV. Each energy had a search for lower electronic states. rev-vdW-DF2's also tested for a magnet, and the other methods have spin only where it found one. Free molecules and solids were relaxed in rev-vdW-DF2 too, in cells and meshes of their own, and each method has one cutoff for them and the slab. Atoms count as bonded within 1.22 times the sum of their covalent radii plus 0.1 Å, and hollows of different stacking aren't told apart. Wavenumbers are with the slab held still, so by the reduced mass the stretch of a bond to one of its atoms is too low, by up to about half where that atom is much the lighter.", "search": "The learned potential PET-MAD relaxed 40 starts, which were made by docking it at random sites. It then tried 16 changes to the lowest. Another learned potential relaxed 96 more starts. DFT relaxed 2 of the proposed structures.", "known_errors": ["Against 9 binding energies of H, O and small molecules on Ru, Rh and Ir, derived from measurements, the mean absolute error was 0.33 eV (29% of the mean size) in rev-vdW-DF2, 0.49 (43%) in r²SCAN+rVV10, 0.33 (29%) in optB88-vdW and 0.29 (25%) in RPBE. In rev-vdW-DF2, all of them were too strong. RPBE's error is mostly that of NH₃ and two alkanes, which it binds too weakly or not at all. In rev-vdW-DF2, 7 differences between them of over 0.2 eV (0.61 on average) were 25% off, and 100% had the right sign. So rev-vdW-DF2 missed our pass mark (0.2 eV and 25%, with differences under 50% off and 85% right in sign). Trends between faces are barely tested. No measured case had a halogen, a precursor or a large ligand, or was on Mo or a compound.", "A random 75 early fragments were searched again, about three times as hard and from another seed. In rev-vdW-DF2 that found a state over 0.1 eV lower (3% of a mean formation energy) in 6 of them, by at most 0.8 eV. The larger ones among them had had about 50 to 65 starts on PET-MAD, where later ones have 112."], "adsorption_energy_eV": {"reaction": "C2H4(g) → C2H4*", "rev-vdW-DF2": -0.48, "r²SCAN+rVV10": -0.52, "optB88-vdW": -0.5, "RPBE": 0.17, "range": "0.69 eV, 165% of their mean size (0.04 eV without RPBE)", "signs": "differ, but only by RPBE's"}, "formation_energy_eV": {"reaction": "2 CH4(g) → C2H4* + 2 H2(g)", "rev-vdW-DF2": 1.88, "r²SCAN+rVV10": 2.1, "optB88-vdW": 1.81, "RPBE": 2.59, "range": "0.78 eV, 37% of their mean size (0.29 eV without RPBE)", "signs": "agree"}, "desorption": {"about": "Whole, by detailed balance with an ideal gas, assuming that every collision sticks with no barrier, on 15 sites a nm². It may react sooner. The adsorbate's atoms vibrate harmonically on a rigid slab, with imaginary modes and those under 50 cm⁻¹ raised to that, which understates the entropy of what is loosely bound.", "°C": [200, 300, 400], "rev-vdW-DF2_zero_point_change_on_adsorbing_eV": 0.01, "free_energy_of_adsorption_at_10_Pa_eV": {"rev-vdW-DF2": [0.73, 0.99, 1.24], "r²SCAN+rVV10": [0.69, 0.95, 1.2], "optB88-vdW": [0.71, 0.97, 1.22]}, "log10_rate_constant_per_s": {"rev-vdW-DF2": [12.0, 12.8, 13.4], "r²SCAN+rVV10": [11.6, 12.5, 13.1], "optB88-vdW": [11.8, 12.6, 13.2], "range": [0.4, 0.3, 0.3]}, "unbound_at_this_structure_or_too_weakly_bound_for_a_rate_in": ["RPBE"]}, "in_rev-vdW-DF2": {"bonded": "C to 1 Al (×2)", "bonds_to_the_slab_Å": {"C1–Al(s)": [2.02], "C4–Al(s)": [1.99]}, "own_bonds_Å": {"C1–H2": 1.11, "C1–H3": 1.13, "C1–C4": 1.53, "C4–H5": 1.1, "C4–H6": 1.1}, "bader_charge_e": -1.44, "bader_charges_e": {"C1": -0.71, "H2": 0.0, "H3": -0.08, "C4": -0.64, "H5": -0.01, "H6": -0.01}, "work_function_eV": {"clean": 4.3, "with_it": 4.28}, "largest_move_of_a_slab_atom_Å": 0.45, "wavenumbers_cm-1": "117 178 235 438 489 536 621 918 966 977 1110 1175 1348 1388 2614 2867 2905 2961", "poses_and_their_eV_above_it_on_the_structures_mesh": [["C to 1 Al (×2)", 0.0], ["C to 1 Al (×2)", 0.02]], "structure_Å": "C1 0.00 0.00 1.37; H2 -0.76 0.36 2.10; H3 0.43 0.97 0.99; C4 1.15 -0.83 1.95; H5 0.80 -1.72 2.50; H6 1.80 -0.25 2.64; Al(s) -1.01 -1.12 0.03; Al(s) 2.04 -1.35 0.25"}, "run_times": ["a search for a fragment's poses with the learned potential PET-MAD (90 atoms): 202 s on 16 vCPUs (Intel Xeon).", "relaxations with a learned potential, and not DFT (90 atoms): 8 s on one shared H100.", "rev-vdW-DF2 relaxation of a slab, 3 runs (84 to 90 atoms): 22 to 87 s each on 16 vCPUs (AMD EPYC, Intel Xeon).", "rev-vdW-DF2 single point on a slab, with a search for lower electronic states, 3 runs (84 to 90 atoms): 16 to 654 s each on 16 vCPUs (AMD EPYC, Intel Xeon).", "r²SCAN+rVV10 single point on a slab, with a search for lower electronic states, 2 runs (84 to 90 atoms): 87 to 135 s each on 16 vCPUs (AMD EPYC).", "optB88-vdW single point on a slab, with a search for lower electronic states, 2 runs (84 to 90 atoms): 23 to 72 s each on 16 vCPUs (AMD EPYC, Intel Xeon).", "RPBE single point on a slab, with a search for lower electronic states, 2 runs (84 to 90 atoms): 21 to 26 s each on 16 vCPUs (AMD EPYC).", "rev-vdW-DF2 force constants of an adsorbate by finite differences in the DFT code (90 atoms): 434 s on 16 vCPUs (AMD EPYC)."]}